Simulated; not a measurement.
{"formula": "Sr3Au6Sn5", "space_group": "Pmmn", "property": "Mössbauer parameters", "of": {"nucleus": "119Sn"}, "method": {"name": "r²SCAN", "program": "dft", "known_error": "In our tests its isomer shifts missed 27 measured ones by 0.12 mm/s on average, and its splittings were typically a quarter off, and too large for tin(II)."}, "notes": ["The parameters are for atoms at rest. Velocities are for the γ ray of 23.87 keV. The splitting has the sign of eQVzz, for the excited level's tabulated quadrupole moment Q of −132 mb (Stone, IAEA, INDC(NDS)-0833, 2021). A site's number counts its element's sites in the structure's order.", "The isomer shift is against CaSnO₃ or SnO₂, from the density at the nucleus by a straight line that is fitted to the measured shifts of 27 sites. How well it ranks similar crystals hasn't been tested.", "Spin–orbit coupling is left out, which can move the gradients at and beside Au and Sn. In our tests it moved some heavy elements' by next to nothing, and Bi's in Bi₂Se₃ by over half."], "values": {"sites": {"Sn1": {"isomer_shift_mm_per_s": 2.24, "quadrupole_splitting_mm_per_s": -0.89, "Vzz_1e21_V_per_m2": 10.3, "asymmetry": 0.5, "Vzz_axis": "along c"}, "Sn2": {"isomer_shift_mm_per_s": 2.11, "quadrupole_splitting_mm_per_s": -0.99, "Vzz_1e21_V_per_m2": 11.1, "asymmetry": 0.66, "Vzz_axis": "at 66° to its shortest bond (to Au)"}, "Sn3": {"isomer_shift_mm_per_s": 1.91, "quadrupole_splitting_mm_per_s": -0.7, "Vzz_1e21_V_per_m2": 8.35, "asymmetry": 0.31, "Vzz_axis": "at 70° to its shortest bond (to Au)"}}, "mean_isomer_shift_mm_per_s": 2.06}, "structure": {"origin_choice": 2, "cell": {"a": 4.66, "b": 13.865, "c": 10.531}, "sites": [["Sr", "2a", 0.25, 0.25, 0.2413], ["Sr", "4e", 0.25, 0.5657, 0.2494], ["Au", "2b", 0.25, 0.75, 0.0378], ["Au", "2b", 0.25, 0.75, 0.4873], ["Au", "4e", 0.25, 0.1084, 0.983], ["Au", "4e", 0.25, 0.5742, 0.6225], ["Sn", "2a", 0.25, 0.25, 0.7902], ["Sn", "4e", 0.25, 0.1212, 0.5243], ["Sn", "4e", 0.25, 0.5796, 0.8852]], "relaxed_in": "r²SCAN", "starting_structure": "a calculated one from the Alexandria database"}, "ground_state": {"method": "r²SCAN", "program": "dft", "energy_above_hull_meV_per_atom": 22, "magnetic_order": "none"}, "notes_on_the_results": {"notes": ["By Löwdin's projections, Sn1's valence shell holds 1.51 s and 2.82 p electrons, of which the p orbital along the axis of Vzz holds 0.84 electrons, and the two across it 0.99 each on average; Sn2's valence shell holds 1.51 s and 2.90 p electrons, of which the p orbital along the axis of Vzz holds 0.85 electrons, and the two across it 1.03 each on average; Sn3's valence shell holds 1.45 s and 3.03 p electrons, of which the p orbital along the axis of Vzz holds 0.93 electrons, and the two across it 1.05 each on average. These counts move charge from anions to cations, so they compare only between sites with like neighbours, and to about 0.03 electron. In our tests an imbalance of under 0.2 electron followed the gradient poorly. In a few test crystals an s electron was worth about +3.6 mm/s of shift, and a p electron −0.4."]}, "run_times": {"this_property": ["r²SCAN single point with electric field gradients, 2 runs (28 atoms): 28 s (144 k-points) and 29 s (84 k-points) on 16 vCPUs.", "r²SCAN single point (28 atoms, 144 k-points): 1.7 min on 16 vCPUs (Intel Xeon).", "Together these used 42 vCPU-minutes."]}}